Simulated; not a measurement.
{"formula": "RbGa3", "space_group": "I-4m2", "property": "spin–orbit splittings at the band edges", "method": {"name": "r²SCAN with spin–orbit coupling", "program": "dft", "known_error": "In our tests on 11 semiconductors with no atom heavier than tellurium, r²SCAN's split-off energies were typically 5% under the measured ones (in Carrier and Wei, arXiv:cond-mat/0403409), while its gaps are usually too narrow, and its spin splittings have had only one test against measurement (Sakano et al., arXiv:1205.3005)."}, "notes": ["The bands, and so the gap, were made self-consistent with spin–orbit coupling, with no atom moved.", "Coordinates of k are in the reciprocal axes of the conventional cell."], "caution": "The crystal's structure or ground state is in some doubt; see the notes after the results.", "structure": {"cell": {"a": 6.296, "c": 14.94}, "sites": [["Rb", "2a", 0, 0, 0], ["Rb", "4f", 0, 0.5, 0.1278], ["Ga", "2b", 0, 0, 0.5], ["Ga", "8i", 0.2071, 0, 0.2236], ["Ga", "8i", 0.3068, 0, 0.3911]], "relaxed_in": "r²SCAN", "starting_structure": "a calculated one from the Materials Project"}, "values": {"r²SCAN_gap_without_the_coupling_eV": 0.43, "r²SCAN_gap_with_the_coupling_eV": 0.43, "valence_top_at": "near k = (0.39, 0.08, 0.97)", "conduction_bottom_at": "near k = (0.5, 0.5, 0.08)", "valence_spin_splitting_meV": 25, "conduction_spin_splitting_meV": 11, "conduction_spin_splitting_coefficient_α_eV_Å": 0.16}, "ground_state": {"method": "r²SCAN", "program": "dft", "energy_above_hull_meV_per_atom": 0, "magnetic_order": "none"}, "notes_on_the_results": {"notes": ["Without the coupling, neither edge is a threefold level that lies clear of the other bands, so no split-off energy is given.", "Spins at the valence edge: the band's two branches lie 25 meV apart. The edge is a valley away from the k-points at which time reversal makes them meet, so it has no linear coefficient. Of such points the band comes nearest to the edge at the zone-boundary point k = (0.5, 0, 0.5), 383 meV lower, near which its branches part by 2αk, with α of 0.18 eV Å along [3 0 −2] and next to nothing across it.", "Spins at the conduction edge: the band's two branches lie 11 meV apart. The edge lies 0.035 Å⁻¹ from the zone-boundary point k = (0.5, 0.5, 0), where time reversal makes them meet, and 1.3 meV lower than the band there. Near that point they part by 2αk, with a linear coefficient α of 0.16 eV Å along [0 0 1] and next to nothing across it. The spins keep mostly to one axis, along [0 0 1]. Their component along it makes up 98% of their squared length, with each direction of k weighted by its splitting squared. Rashba's pattern makes up 0% of the spins' squared length, with the same weights.", "The remaining notes are on the crystal's structure and ground state.", "In r²SCAN, a gap as narrow as this crystal's is often half the real one, or less."]}, "run_times": {"this_property": ["r²SCAN+SOC single point with band energies (12 atoms, 75 k-points, with a search for the band edges over many further k-points): 41 s on 16 vCPUs (AMD EPYC)."]}}